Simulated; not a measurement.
{"formula": "CrPd6Cu2", "space_group": "C2/m", "property": "relaxed structure and formation energy", "method": {"name": "r²SCAN", "program": "dft", "known_error": "On magnetic metals in our tests, it missed measured formation enthalpies by 0.08 eV per atom and volumes by 2% on average. Its competing phases and elements may have used any of our builds. Put on one zero, their energies agreed within 0.13 meV per atom in nine of ten, but about one magnetic run in fifty ended in another state."}, "notes": ["A learned potential took the relaxation's first steps, and DFT finished it. No distortion of lower symmetry was looked for, except any that an order of spins or orbitals brings, so the crystal may be unstable against one.", "The hull is built from a list of measured and predicted phases of these elements, in the same method. Most of those were relaxed by a learned potential and then loosely by DFT, which in a few left the potential's cell as it was.", "In our tests the cohesive energies of 22 transition metals missed by 0.4 eV per atom on average, and a compound carries its elements' errors in proportion.", "The states at the Fermi level are averaged over about 0.1 eV.", "A label such as Pd1 counts that element's sites, in the structure's order.", "The formation energy is relative to antiferromagnetic bcc Cr, fcc Pd (ferromagnetic in r²SCAN, unlike the real metal; the moments lower that metal by about 10 meV per Pd atom) and fcc Cu.", "Our list of phases has no other structure of this formula, so none was compared.", "r²SCAN puts the magnetic metals Cr, Fe and Co too low in energy beside many of their compounds, so one that has been made can seem unstable, most of all where that element is among its competing phases. In our tests, the formation energies of CoSb, Co₂P, Zr₂Co, HfCo₂, FeGe, FeSi and Cr₃Si lay about 0.1 to 0.2 eV per atom above measured ones, but those of Pt's alloys with Cr or Fe (CrPt₃, FePt, FePt₃ and Fe₃Pt) lay about as far below.", "A non-collinear magnetic order, of which none was calculated, may be lower.", "r²SCAN can give a metal moments that are too large, or that the real one lacks, and can choose the wrong order."], "structure": {"cell": {"a": 8.454, "b": 3.901, "c": 8.043, "beta": 106.46}, "sites": [["Cr", "2a", 0, 0, 0], ["Pd", "4i", 0.0014, 0, 0.3222], ["Pd", "4i", 0.333, 0, 0.444], ["Pd", "4i", 0.3357, 0, 0.1061], ["Cu", "4i", 0.328, 0, 0.774]], "relaxed_in": "r²SCAN", "before_relaxation": {"source": "a calculated one from the Alexandria database", "space_group": "C2/m", "cell": {"a": 8.522, "b": 3.941, "c": 8.123, "beta": 106.26}, "sites": [["Cr", "2a", 0, 0, 0], ["Pd", "4i", 0.0015, 0, 0.3216], ["Pd", "4i", 0.333, 0, 0.4435], ["Pd", "4i", 0.337, 0, 0.1045], ["Cu", "4i", 0.3281, 0, 0.7744]]}}, "values": {"formation_energy_eV_per_atom": -0.104, "energy_above_hull_meV_per_atom": 24, "cohesive_energy_eV_per_atom": 4.09, "band_gap_eV": 0.0, "states_at_fermi_level_per_eV_per_atom": 0.89, "unenhanced_sommerfeld_coefficient_mJ_per_K2_per_mol_of_atoms": 2.11, "density_g_per_cm3": 10.68, "volume_Å3_per_atom": 14.13, "magnetic_order": "antiferromagnetic", "kind_of_order_is_decided_in_this_method": true, "net_moment_μB_per_formula_unit": 0.0, "dimensions_of_bonding": 3, "is_polar": false, "nearest_neighbours_Å": {"Cr–Pd": 2.59, "Pd–Cu": 2.65}, "neighbours": {"Cr": "8 Pd (2 at 2.59, 4 at 2.67 and 2 at 2.72 Å) and 4 Cu at 2.78 Å [cuboctahedron]", "Pd1": "1 Cr at 2.59 Å, 3 Cu at 2.67 Å and 8 Pd at 2.70 to 2.87 Å [cuboctahedron]", "Pd2": "3 Cu (1 at 2.67 and 2 at 2.72 Å) and 9 Pd at 2.70 to 2.79 Å [cuboctahedron]", "Pd3": "4 Cu (1 at 2.65, 2 at 2.72 and 1 at 2.73 Å), 3 Cr (2 at 2.67 and 1 at 2.72 Å) and 5 Pd at 2.72 Å [cuboctahedron]", "Cu": "10 Pd at 2.65 to 2.73 Å and 2 Cr at 2.78 Å [cuboctahedron]"}, "shortest_distances_of_other_pairs_Å": {"Cr–Cr": 3.9, "Cu–Cu": 3.9}, "lowest_mixture_of_other_formulas": [{"formula": "PdCu", "space_group": "Pm-3m", "share_of_atoms": 0.444, "formation_energy_eV_per_atom": -0.124, "structure_is_from": "the Materials Project"}, {"formula": "CrPd3", "space_group": "Pm-3m", "share_of_atoms": 0.356, "formation_energy_eV_per_atom": -0.161, "structure_is_from": "the Materials Project"}, {"formula": "CrPd8", "space_group": "I4/mmm", "share_of_atoms": 0.2, "formation_energy_eV_per_atom": -0.078, "structure_is_from": "OQMD"}], "energy_above_that_mixture_meV_per_atom": 24}, "run_times": {"relaxation_and_ground_state": ["The learned potential PET-OMat, first guess at the structure, which DFT may not use (9 atoms): 7 s on 4 vCPUs (AMD EPYC).", "r²SCAN single point (9 atoms, 72 k-points, spin-polarised): 14 s on 4 vCPUs (AMD EPYC).", "r²SCAN single point, 10 runs (spin-polarised): from 11 s (9 atoms, 384 k-points, light settings) to 70 s (18 atoms, 392 k-points) on 16 vCPUs (AMD EPYC), summing to 5.2 min.", "r²SCAN relaxation, 3 runs (spin-polarised): from 20 s (9 atoms, 300 k-points, 5 steps) to 58 s (18 atoms, 392 k-points, 4 steps) on 16 vCPUs (AMD EPYC), summing to 2.0 min.", "r²SCAN single point with band energies, 2 runs (18 atoms, 392 k-points, bands at 233 k-points, spin-polarised): 1.8 min each on 16 vCPUs (AMD EPYC).", "Together these used 2.9 vCPU-hours."]}}